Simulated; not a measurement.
{"formula": "La2Ni12P5", "space_group": "P2_1/m", "property": "plasma frequency and Fermi velocity", "method": {"name": "r²SCAN", "program": "The DFT code and BoltzTraP2 26.3.1", "known_error": "In our tests on 28 metals, its plasma frequencies missed the measured ones by 13% in the median and were mostly too high, most of all in the magnets Fe and FeSn, at 1.7 and 2.6 times the measured."}, "notes": ["BoltzTraP2 interpolated the bands from 2293 irreducible k-points. The sums over the Fermi surface are at 300 K, without spin–orbit coupling. The plasma frequency is Drude's, unscreened. All electrons are taken to have one mean free path λ, which isn't calculated. Correlations that make electrons heavier are left out."], "structure": {"cell": {"a": 10.892, "b": 3.663, "c": 13.077, "beta": 107.88}, "sites": [["La", "2e", 0.2216, 0.25, 0.184], ["La", "2e", 0.2514, 0.25, 0.6874], ["Ni", "2e", 0.2015, 0.25, 0.4174], ["Ni", "2e", 0.2144, 0.25, 0.9396], ["Ni", "2e", 0.4275, 0.25, 0.5131], ["Ni", "2e", 0.4345, 0.25, 0.9492], ["Ni", "2e", 0.5078, 0.25, 0.1589], ["Ni", "2e", 0.5132, 0.25, 0.3504], ["Ni", "2e", 0.6524, 0.25, 0.6342], ["Ni", "2e", 0.6544, 0.25, 0.9378], ["Ni", "2e", 0.9042, 0.25, 0.1942], ["Ni", "2e", 0.9188, 0.25, 0.5097], ["Ni", "2e", 0.9225, 0.25, 0.0099], ["Ni", "2e", 0.9424, 0.25, 0.704], ["P", "2e", 0.0099, 0.25, 0.8795], ["P", "2e", 0.5465, 0.25, 0.7589], ["P", "2e", 0.6884, 0.25, 0.1104], ["P", "2e", 0.7008, 0.25, 0.4859], ["P", "2e", 0.9934, 0.25, 0.3715]], "relaxed_in": "r²SCAN", "starting_structure": "a calculated one from the Materials Project"}, "values": {"plasma_frequency_eV": 1.85, "rms_fermi_velocity_1e5_m_per_s": 1.59, "resistivity_times_mean_free_path_1e-16_ohm_m2": 25.4, "lowest_plasma_frequency_eV": 1.43, "highest_plasma_frequency_eV": 2.29, "resistivity_times_mean_free_path_along_best_axis_1e-16_ohm_m2": 17.8, "resistivity_times_mean_free_path_along_worst_axis_1e-16_ohm_m2": 41.0}, "ground_state": {"method": "r²SCAN", "program": "dft", "energy_above_hull_meV_per_atom": 0, "magnetic_order": "none"}, "notes_on_the_results": {"notes": ["The plasma frequency is 2.29 eV along b, 1.71 along [10−1] and 1.43 at 12° from [101], with a root mean square of 1.85. On their own k-mesh, these sums have 0.68 states per eV and atom at the Fermi level.", "The resistivity times λ is 17.8 × 10⁻¹⁶ Ω m² along b, 26.7 at 4° from [10−1] and 41.0 at 15° from [101], with a harmonic mean of 25.4."]}, "run_times": {"this_property": ["r²SCAN single point with band energies, 17 runs (38 atoms, 84 k-points): from 42 s (bands at 50 k-points) to 3.1 min (bands at 320 k-points) on 16 vCPUs (AMD EPYC), summing to 40 min.", "BoltzTraP2, band interpolation and Boltzmann transport, 5 runs (38 atoms): from 4 s (18 bands, 126 irreducible k-points) to 21 s (19 bands, 2,293 irreducible k-points) on 4 vCPUs (AMD EPYC), summing to 44 s.", "Together these used 11 vCPU-hours."]}}